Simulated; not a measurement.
{"formula": "Sb2OSeS", "space_group": "C2/m", "property": "one free layer's structure and bands, and the energy to peel it off the crystal", "method": {"name": "r²SCAN+rVV10, with HSE06 for the gap that is marked so", "program": "dft", "known_error": "In our tests its exfoliation energies lay within the wide scatter of measurements for three crystals and 35% under the one measurement for a fourth, the gaps of 11 monolayers were on average a fifth narrower than tunnelling spectra give on a substrate (which itself narrows them), and the ionisation energies of three dichalcogenides were within 0.15 eV of the usual values on a substrate, so that with the narrow gaps their affinities came out 0.4 to 0.6 eV too large, while wide-gap BN's ionisation energy was 1.5 eV too small. Those tests were all without HSE06."}, "notes": ["X lies along the layer's a, and Y along its b.", "Here k is in the reciprocal vectors of the layer's cell.", "The layer's other figures leave out spin–orbit coupling.", "The shortest contact between the crystal's layers is O–Se.", "The layer was relaxed with about 14 Å of vacuum between its images, keeping its symmetry, and wasn't tested for distortions or unstable vibrations. Its cell is converged to about 0.3% by its stress, with any steps made between relaxations in fixed cells.", "The space group and the ground state are the bulk crystal's, as are the sizes of the errors in the later notes, though their warnings about the method hold for the layer too.", "The remaining notes are on the crystal's structure and ground state.", "The gap in r²SCAN+rVV10 is typically 20 to 30% too narrow, by our tests."], "caution": "Some of these results are doubtful; see the notes after them.", "values": {"exfoliation_energy_meV_per_Å2": 24.7, "exfoliation_energy_meV_per_atom": 103, "layer_band_gap_eV": 2.03, "layer_gap_is_direct": null, "layer_least_direct_gap_eV": 2.1, "layer_least_direct_gap_at": "Y", "layer_band_gap_hse06_eV": 2.47, "layer_band_gap_with_spin_orbit_eV": 1.94, "layer_ionisation_energy_eV": 5.38, "layer_electron_affinity_eV": 3.35, "layer_magnetic_order": "none", "layer_thickness_between_outermost_nuclei_Å": 3.54, "layer_strain_when_freed_percent": {"least": -0.2, "greatest": 0.4}, "layer_spacing_in_the_crystal_Å": 5.46, "shortest_contact_between_layers_Å": 3.6}, "structure": {"free_layer": {"layer_group_in_its_standard_setting": "p2_1/m11", "cell": {"a": 4.086, "b": 10.252, "gamma": 90.0}, "columns": ["element", "x", "y", "height_Å"], "atoms": [["Sb", 0.25, 0.0783, -1.461], ["Sb", 0.25, 0.619, -0.568], ["Sb", 0.75, 0.381, 0.568], ["Sb", 0.75, 0.9217, 1.461], ["O", 0.75, 0.5659, -0.139], ["O", 0.25, 0.4341, 0.139], ["Se", 0.75, 0.2671, -1.772], ["Se", 0.25, 0.7329, 1.772], ["S", 0.75, 0.8913, -0.929], ["S", 0.25, 0.1087, 0.929]], "relaxed_in": "r²SCAN+rVV10"}, "bulk_crystal": {"cell": {"a": 11.244, "b": 4.07, "c": 10.275, "beta": 103.62}, "sites": [["Sb", "4i", 0.1147, 0, 0.388], ["Sb", "4i", 0.2014, 0, 0.8669], ["O", "4i", 0.2554, 0, 0.0689], ["Se", "4i", 0.4171, 0, 0.808], ["S", "4i", 0.3355, 0, 0.4125]], "relaxed_in": "r²SCAN+rVV10", "starting_structure": "a calculated one, made by putting other elements into a structure from the Materials Project or the Crystallography Open Database and relaxing it with the learned potential PET-OMat"}}, "ground_state": {"method": "r²SCAN+rVV10", "program": "dft", "energy_above_hull_meV_per_atom": 3, "magnetic_order": "none"}, "notes_on_the_results": {"notes": ["The layer's gap comes out indirect, with its valence top at a point near k = (0.14, 0.5) and its conduction bottom at Y, but by under 0.1 eV, too little for the method to settle.", "In HSE06, by the DFT code, at the same positions and without spin–orbit coupling, the layer's gap is 2.47 eV, indirect by 0.11 eV. The crystal's gap in HSE06 is 1.62 eV.", "In the DFT code's r²SCAN+rVV10, the layer's gap is 1.94 eV with spin–orbit coupling and 2.03 eV without."]}, "run_times": {"this_property": ["r²SCAN+rVV10 single point, 13 runs (10 atoms): from 10 s (8 k-points, cell with vacuum) to 16 s (90 k-points) on 4 vCPUs (AMD EPYC), summing to 3.1 min.", "r²SCAN+rVV10 relaxation in a fixed cell, 4 runs (10 atoms, 18 k-points, cell with vacuum): from 11 s to 18 s (both of those: 6 steps) on 16 vCPUs (AMD EPYC), summing to 63 s.", "r²SCAN+rVV10 single point with band energies, 6 runs (10 atoms, cell with vacuum): from 10 s (16 k-points, bands at 45 k-points) to 20 s (18 k-points, bands at 60 k-points) on 16 vCPUs (AMD EPYC), summing to 84 s.", "HSE06 single point with band energies (10 atoms, 18 k-points, bands at 2 k-points, cell with vacuum): 31 s on 32 vCPUs (AMD EPYC).", "HSE06 single point with band energies (10 atoms, 80 k-points, bands at 3 k-points): 31 s on 16 vCPUs (AMD EPYC).", "r²SCAN+rVV10+SOC single point with band energies (10 atoms, 8 k-points, bands at 16 k-points, cell with vacuum): 22 s on 16 vCPUs (AMD EPYC).", "Together these used 82 vCPU-minutes."]}}